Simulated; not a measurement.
{"formula": "Y6PtTe2", "space_group": "P-62m", "property": "magnetic moments under pressure", "method": {"name": "r²SCAN+rVV10, from cells of slightly less and more volume with the shape and atoms relaxed, at 0 K", "program": "dft", "known_error": "In our tests of r²SCAN on three strongly magnetic metals, the net moment's fall with pressure was within 12% of the measured one in two of them, but three times too small in YFe₂, and in 29 crystals whose d ln m/d ln V was 1 or more, another meta-GGA found no magnetic order in half, and typically differed by a factor of two in the rest."}, "notes": ["The values leave out spin–orbit coupling."], "caution": "The crystal's structure or ground state is in some doubt; see the notes after the results.", "values": {"log_moment_slope_with_log_volume": 1.17, "hydrostatic_bulk_modulus_GPa": 66.1}, "structure": {"cell": {"a": 8.37, "c": 3.993}, "sites": [["Y", "3f", 0.3999, 0, 0], ["Y", "3g", 0.7563, 0, 0.5], ["Pt", "1a", 0, 0, 0], ["Te", "2d", "1/3", "2/3", 0.5]], "relaxed_in": "r²SCAN+rVV10", "starting_structure": "a calculated one from the Alexandria database"}, "ground_state": {"method": "r²SCAN+rVV10", "program": "dft", "energy_above_hull_meV_per_atom": 30, "magnetic_order": "ferromagnetic", "kind_of_order_is_decided_in_this_method": false}, "notes_on_the_results": {"notes": ["With 2% less and more volume (steps of 0.02 in ln V), and the shape and atoms relaxed, in the same magnetic order, the pressure changes by +1.37 and −1.27 GPa, which is a bulk modulus of 66.1 GPa. Each 1% of volume changes a by 0.33% and c by 0.34%.", "The integral of the spin density's size, which is 0.24 μB per atom, changes by −2.70% when squeezed and by +1.96% when stretched, so d ln m/d ln V is 1.17. The net moment changes by −0.051 and +0.035 μB per formula unit.", "The remaining notes are on the crystal's structure and ground state.", "Another structure of this formula, one built by analogy with a form of Y₆PdTe₂, in space group Pnma, lies 30 meV per atom below the crystal.", "The magnetic order is undecided, since a rougher run with opposed spins, which are slight within the atomic spheres, ended near or below parallel spins and wasn't followed up. DFT often gives a metal weak moments that the real one lacks, so this one's may not be real."]}, "run_times": {"this_property": ["r²SCAN+rVV10 relaxation in a fixed cell, 5 runs (9 atoms, 468 k-points, spin-polarised): from 34 s (2 steps) to 53 s (3 steps) on 16 vCPUs (AMD EPYC), summing to 3.7 min."]}}